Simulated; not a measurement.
{"formula": "NaFeInF6", "space_group": "P4_2nm", "property": "band gap", "method": {"name": "HSE06, without phonons or spin–orbit coupling", "program": "dft", "known_error": "In our tests on 44 magnetic insulators of 3d metals, HSE06 missed the measured gap, mostly an edge of absorption, by 0.7 eV on average, and was usually too wide."}, "notes": ["Whether the gap is direct is judged in the zone of the magnetic cell, which is twice as large as the crystal's primitive cell and folds its bands.", "Excitations within a partly filled d shell can absorb light far below this gap.", "HSE06 with spin–orbit coupling isn't set up here for magnets.", "Spin–orbit coupling, which is left out, may change this gap.", "The remaining notes are on the crystal's structure and ground state.", "r²SCAN+U can choose the wrong magnetic order, or give one to a crystal that really has none."], "caution": "The crystal's structure or ground state is in some doubt; see the notes after the results.", "structure": {"cell": {"a": 4.914, "c": 9.995}, "sites": [["Na", "2a", 0, 0, 0], ["Fe", "2a", 0, 0, 0.3334], ["In", "2a", 0, 0, 0.6665], ["F", "4c", 0.1845, 0.1845, 0.5012], ["F", "4c", 0.2027, 0.2027, 0.1758], ["F", "4c", 0.2075, 0.2075, 0.8201]], "relaxed_in": "r²SCAN+U (U = 2.5 eV on Fe)", "starting_structure": "a guess, made by putting other elements into another crystal's structure, and relaxing or resizing it with learned potentials"}, "values": {"band_gap_eV": 2.68, "gap_type": "direct", "least_direct_gap_eV": 2.68, "band_gap_with_spin_orbit_eV": null, "sizes_of_the_largest_moments_within_atomic_spheres_μB": {"Fe": 3.49}}, "ground_state": {"method": "r²SCAN+U", "program": "dft", "energy_above_hull_meV_per_atom": 1, "band_gap_eV": 2.06, "magnetic_order": "antiferromagnetic", "kind_of_order_is_decided_in_this_method": false}, "notes_on_the_results": {"notes": ["The remaining notes are on the crystal's structure and ground state.", "The magnetic order is undecided, since the lowest states are too close to rank with confidence.", "The gap depends on the order: in r²SCAN+U and on the same k-points, another state, with a net moment of 4.0 μB per formula unit, has a gap that is 0.12 eV narrower."]}, "run_times": {"this_property": ["HSE06 single point with band energies (36 atoms, 45 k-points, bands at 8 k-points, spin-polarised): 4.4 min on 32 vCPUs (Intel Xeon)."]}}